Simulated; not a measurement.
{"formula": "LaAlO3", "space_group": "Cmcm", "property": "refractive index and optical absorption", "method": {"name": "r²SCAN by independent particles, moved to HSE06's gap, without excitons, local fields, phonons or spin–orbit coupling", "program": "dft", "known_error": "In our tests on 54 crystals with direct gaps over 1.2 eV, it missed the refractive index measured below the gap by 3% on average, while Abbe numbers were about a quarter too high, and absorption near the edge was often only half the measured."}, "notes": ["r²SCAN misplaces the f levels of La, so the transitions from or to them are unreliable.", "The onsets share the error of HSE06's gap. In our tests on 19 crystals other than halides to which it gave over 6 eV, HSE06 missed the measured gap, mostly an edge of absorption, by 0.65 eV on average, and was usually too narrow.", "The remaining notes are on the crystal's structure and ground state.", "The gap in r²SCAN is typically 20 to 30% too narrow, by our tests."], "values": {"refractive_index_at_long_wavelengths": 1.79, "electronic_permittivity": 3.19, "refractive_index_at_589_nm": 1.81, "refractive_index_at_589_nm_by_polarisation": {"along a": 1.81, "along b": 1.81, "along c": 1.8}, "birefringence_at_long_wavelengths": 0.009, "birefringence_at_589_nm": 0.01, "abbe_number": 49, "onset_of_direct_absorption_at_1_per_μm_eV": 6.37, "onset_above_band_gap_eV": 0.29, "onset_of_direct_absorption_at_10_per_μm_eV": 6.96, "direct_absorption_at_589_nm_per_μm": 0, "efficiency_of_an_ideal_solar_cell_0.5_μm_thick_by_direct_absorption_percent": 0.0}, "measured": ["Measured on LaAlO3 (phase not stated): electronic permittivity 4.", "Measured on LaAlO3 (R-3c): refractive index 2 (single crystal, at 611 nm).", "Measured on LaAlO3 (R-3c): refractive index 2 (at 1240 nm, spectroscopic ellipsometry).", "Measured on LaAlO3 (phase not stated): refractive index 4.98 (at 299792 nm, at 1 THz)."], "structure": {"cell": {"a": 12.304, "b": 7.095, "c": 10.177}, "sites": [["La", "4a", 0, 0, 0], ["La", "8e", 0.3292, 0, 0], ["Al", "4c", 0, 0.406, 0.25], ["Al", "8g", 0.1289, 0.7944, 0.25], ["O", "4c", 0, 0.9042, 0.25], ["O", "8f", 0, 0.3118, 0.0911], ["O", "8g", 0.1191, 0.5458, 0.25], ["O", "16h", 0.1773, 0.1565, 0.5936]], "relaxed_in": "r²SCAN", "starting_structure": "a calculated one from the Alexandria database"}, "ground_state": {"method": "r²SCAN", "program": "dft", "energy_above_hull_meV_per_atom": 50, "magnetic_order": "none"}, "notes_on_the_results": {"notes": ["Every transition is moved up by 1.07 eV, which makes the least direct gap 6.08 eV, as in HSE06. That is also its band gap.", "The transition across r²SCAN's least direct gap, at Γ, is weak: its Kane energy 2|p|²/m is 0.03 eV, as a mean over polarisations (0.00 along a, 0.00 along b and 0.08 along c). The first transition at that point whose mean Kane energy is 1 eV or more lies 0.25 eV higher.", "Some polarisation reaches 1 per μm at 6.34 eV, and at 6.77 eV all of them do, a spread of 0.43 eV. By axis, it is first reached at 6.36 eV along a, 6.34 eV along b and 6.77 eV along c.", "Up to 13 eV, the mean ε₂, smoothed, has peaks of 5.5 at 10.1 eV and 3.4 at 12.3 eV.", "The remaining notes are on the crystal's structure and ground state.", "The crystal lies 50 meV per atom above another structure of this formula, a measured one (COD 1521190) in space group R-3c."]}, "run_times": {"this_property": ["HSE06 single point with band energies (30 atoms, 18 k-points, bands at 5 k-points): 39 s on 16 vCPUs (AMD EPYC).", "r²SCAN single point with independent-particle optics, 2 runs (30 atoms, 48 k-points): 43 s (1 k-point for the optics, 130 empty bands) and 18 min (166 empty bands) on 4 vCPUs (AMD EPYC).", "Together these used 87 vCPU-minutes."]}}